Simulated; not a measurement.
{"material": "amorphous Co₇₇Y₂₃", "nominal_atomic_percent": {"Co": 77.0, "Y": 23.0}, "how_its_cells_were_made": "The learned potential PET-OMat-S 1.0 cooled 4 melts of about 100 atoms (starting temperature 1600 to 1900 K) at 13 to 15 K/ps, with its pressure corrected to DFT's, to 45% of their starting temperature, and then to 300 K in a few ps. VASP, in r²SCAN at one k-point, with collinear spin from a ferromagnetic start, then relaxed each glass's atoms and volume at 0 K. So fast a quench leaves more disorder than a real glass has, and the composition may really crystallise or unmix.", "cell": "Number 4 of 4. One cell's values scatter about the glass's.", "atoms_in_the_cell": {"Co": 77, "Y": 23}, "structure": {"method": "A learned potential's quench, relaxed in r²SCAN by VASP.", "cubic_cell_side_angstrom": 11.489, "positions_angstrom": {"Co": [[6.26, 8.49, 2.74], [5.86, 3.36, 10.95], [1.91, 2.82, 9.95], [10.95, 6.94, 6.99], [3.85, 4.33, 9.34], [7.99, 4.7, 6.66], [3.32, 3.39, 7.32], [6.19, 5.86, 5.86], [11.25, 2.57, 9.0], [6.19, 7.75, 7.33], [10.45, 5.54, 3.4], [1.53, 8.93, 5.59], [3.09, 7.4, 0.42], [7.63, 8.17, 9.08], [8.36, 5.91, 4.59], [7.88, 4.34, 0.02], [0.64, 5.48, 1.2], [10.18, 11.39, 5.61], [4.55, 5.54, 11.33], [2.15, 1.21, 3.81], [1.04, 11.3, 5.47], [11.18, 0.13, 3.52], [3.45, 0.0, 2.13], [0.72, 5.68, 5.04], [11.31, 0.44, 7.62], [11.17, 9.71, 6.86], [9.84, 5.54, 0.75], [3.1, 4.96, 1.67], [2.1, 9.74, 1.08], [5.42, 4.16, 1.8], [1.17, 0.53, 9.58], [6.8, 0.61, 8.23], [7.65, 2.93, 9.43], [8.44, 7.01, 6.83], [8.45, 7.3, 2.66], [3.19, 2.47, 2.17], [2.24, 6.81, 6.34], [0.1, 1.68, 11.33], [2.2, 9.8, 10.21], [3.7, 3.18, 11.48], [7.23, 11.09, 0.55], [5.51, 9.78, 8.18], [2.58, 0.86, 0.03], [10.02, 0.3, 1.26], [10.55, 7.51, 1.83], [7.35, 0.62, 5.35], [1.09, 0.57, 1.78], [1.68, 1.79, 7.66], [3.27, 1.41, 5.97], [6.68, 4.09, 4.15], [0.01, 9.95, 9.16], [3.55, 10.82, 4.77], [7.04, 10.27, 9.76], [5.73, 10.81, 2.22], [1.14, 8.17, 7.92], [5.25, 11.41, 6.42], [10.15, 5.09, 5.9], [6.28, 6.2, 3.41], [8.16, 4.91, 2.36], [6.01, 10.29, 4.52], [1.29, 4.46, 3.18], [9.88, 8.34, 8.47], [4.0, 9.2, 2.54], [0.29, 10.77, 11.38], [7.26, 8.0, 4.85], [6.61, 1.1, 10.48], [0.04, 4.23, 10.79], [9.21, 1.37, 4.15], [4.99, 1.31, 0.81], [8.84, 3.56, 4.47], [2.26, 5.2, 10.93], [4.53, 6.83, 2.13], [11.35, 9.67, 1.97], [1.52, 3.2, 0.86], [4.13, 5.61, 6.98], [1.73, 10.18, 3.45], [9.61, 2.97, 10.92]], "Y": [[9.13, 2.23, 7.07], [7.66, 2.08, 1.65], [4.22, 1.3, 9.22], [8.47, 10.34, 3.11], [5.22, 1.54, 3.83], [0.45, 2.73, 5.38], [4.77, 9.81, 11.32], [8.11, 9.98, 6.88], [4.39, 8.1, 5.24], [5.91, 2.88, 6.77], [9.52, 5.41, 9.13], [1.76, 7.35, 2.95], [3.67, 7.4, 9.06], [9.43, 0.41, 9.87], [9.22, 9.09, 11.47], [6.84, 6.85, 0.47], [10.68, 2.97, 2.22], [6.32, 5.42, 8.89], [1.22, 4.91, 8.05], [0.53, 7.57, 10.74], [10.41, 8.2, 4.63], [2.67, 10.46, 7.53], [3.69, 4.55, 4.49]]}}, "density": {"method": "The volume that VASP's r²SCAN gave after the learned potential's quench.", "known_error": "Against 31 measured amorphous metals it was 3% high on average, and its root-mean-square error in a change was 9%.", "g_per_cm3": 7.21}}